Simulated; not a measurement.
{"formula": "SrMnSb2", "space_group": "P4/nmm", "property": "magnetocrystalline anisotropy and orbital moments", "method": {"name": "r²SCAN with spin–orbit coupling, in the projected form, by second variation", "program": "dft", "known_error": "On 20 ferromagnetic metals in our tests, given their measured structures and orders, it had the measured easy direction for 17 and the anisotropy constant within a factor of two for 10, but another order can reverse its sign. r²SCAN has no unique form for spins that can tilt. On 60 random magnets with small cells, in the DFT code but with older PAW data and coarser k-meshes, the spin–orbit part in its multicollinear form, which we trust less, differed from the projected form's by a median of 21%, and had the other sign for 6. In the projected form, second variation came within 10% of self-consistent runs for 56 of the 58 of those that had both."}, "notes": ["In the calculated order, spins are opposed in all of the Mn–Mn pairs at 3.11 Å and in none at 4.39 Å. The real crystal's pattern can be another.", "The anisotropy is for 0 K, and includes the dipolar energy. We haven't tested the orbital moments against measurements.", "The remaining notes are on the crystal's structure and ground state.", "r²SCAN+rVV10 can give a metal moments that are too large, or that the real one lacks, and can choose the wrong order."], "caution": "Some of these results are doubtful; see the notes after them.", "values": {"anisotropy_constant_MJ_per_m3": 0.47, "anisotropy_energy_meV_per_magnetic_atom": 0.33, "easy_axis": "c", "direction_is_clear_of_the_k_point_error": false, "orbital_moments_μB": {"spins along c": {"Mn": 0.033}, "spins along a": {"Mn": 0.027}}}, "structure": {"origin_choice": 2, "cell": {"a": 4.391, "c": 11.572}, "sites": [["Sr", "2c", 0.25, 0.25, 0.2734], ["Mn", "2a", 0.75, 0.25, 0], ["Sb", "2b", 0.75, 0.25, 0.5], ["Sb", "2c", 0.25, 0.25, 0.8567]], "relaxed_in": "r²SCAN+rVV10", "starting_structure": "a calculated one from the Materials Project"}, "ground_state": {"method": "r²SCAN+rVV10", "program": "dft", "energy_above_hull_meV_per_atom": 0, "magnetic_order": "antiferromagnetic"}, "notes_on_the_results": {"notes": ["Spin–orbit coupling is added to the collinear state by second variation. In r²SCAN the spin moments within atomic spheres are Mn ±4.13 μB. Without spin–orbit coupling, and on a rough k-mesh, the gap is about 0.2 eV, though the ground state's bands touch or overlap between its points.", "The easy axis comes out as c. Spins at right angles to it, along a, cost 0.328 meV per magnetic atom more, so K = 0.47 MJ/m³, to within about 0.03 from the k-points and their smearing. In our tests on insulators semilocal functionals have missed by as much as this K, so which direction is easiest is in some doubt.", "In meV per magnetic atom, the energy along a less that along c is made of +0.265 from spin–orbit coupling in second variation and +0.063 from the dipolar fields between the atoms (without a sample's shape). Half the change in each element's spin–orbit energy is Sr +0.001, Mn +0.085, Sb +0.169. That splits what two elements cause together equally between them, and would add up to the first part if second order were exact.", "Orbital moments are means over a site's atoms, projected on orthogonalised (Löwdin) atomic orbitals, in second variation, and positive where parallel to the atom's spin.", "The dipolar part is summed over the spin density of the run without spin–orbit coupling. It leaves out each atom's field on itself, taking an atom to be all the points that lie nearest to it. With touching spheres as the atoms, it would be +0.064 meV per magnetic atom, in place of +0.063.", "In its projected form, r²SCAN sees the spin density only along the direction that is being tested, so a tilt of the spins away from that direction has no exchange field.", "The finest k-mesh has 1,944 points, with a smearing of 0.05 eV. The directions are compared by their free energies at that smearing. The PAW data and the cutoff, of 528 eV, are the defaults of the DFT code."]}, "run_times": {"this_property": ["r²SCAN single point (8 atoms, 72 k-points, spin-polarised): 38 s on 4 vCPUs (Intel Xeon).", "NumPy and SciPy, dipolar sum over the spin density: 11 s on 4 vCPUs (Intel Xeon).", "r²SCAN single point with force-theorem magnetic anisotropy, continued from the converged state, 2 runs (8 atoms, 72 k-points, spin-polarised): 4.3 min (576-point k-mesh for the non-self-consistent bands) and 9.6 min (1,944-point k-mesh for the non-self-consistent bands) on 4 vCPUs (Intel Xeon).", "Together these used 59 vCPU-minutes."]}}